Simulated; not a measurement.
{"formula": "Pt2Se3S", "space_group": "P-3m1", "property": "phonon spectrum", "method": {"name": "harmonic phonons by finite displacements in r²SCAN+rVV10", "program": "The DFT code for the forces and phonopy 4.13 for the interpolation, with our own scripts for the force constants and sums", "known_error": "In our tests on crystals that r²SCAN makes metals without moments, the entropy at 298 K was typically 2% from the measured one and at worst 13% too low (13 crystals), the highest optical frequency at Γ, without any longitudinal shift, typically 4% and at worst 14% (14), and the zone's boundary wasn't tested."}, "notes": ["The force constants are from frozen waves at 4 distinct wavevectors, on a superlattice that is at least 10 Å across.", "The band gap in r²SCAN+rVV10 is too small for Born charges, so the LO–TO splitting is left out near Γ, and the top of each band of modes may be too low. So may the highest frequency, and any gap between the bands may be too wide or not be real.", "The sums over the modes are given whether or not the crystal survives to each temperature, and leave out anharmonicity and thermal expansion.", "The k-points can move a metal's low modes far: in our tests a denser mesh raised one by half in one metal, and made a large imaginary one real in another.", "An instability that the Fermi surface causes between the calculated wavevectors could be missed, as could a weak one to a uniform strain.", "The Debye temperature is that of a Debye spectrum with the same mean frequency, and can lie far from the usual one, which rests on the sound waves.", "The dispersion's lines are in the reciprocal axes of the conventional cell, and run from Γ up to the wave that doubles the primitive cell. A point with * is interpolated, which is least sure for the lowest branches, and can make a real mode imaginary. Without the LO–TO splitting, its longitudinal modes may be too low at ζ = 0, and any interpolated point is less sure.", "The values leave out spin–orbit coupling."], "caution": "Some of these results are doubtful; see the notes after them.", "values": {"has_imaginary_modes": false, "highest_frequency_cm-1": 336, "optical_frequencies_at_gamma_cm-1": [94, 99, 99, 112, 114, 114, 165, 167, 167, 167, 167, 174, 176, 176, 191, 191, 191, 206, 206, 212, 220, 220, 220, 223, 228, 228, 230, 287, 314, 314, 319, 323, 323], "frequencies_at_zone_boundary_cm-1": {"A": [30, 30, 33, 91, 91, 91, 102, 109, 109, 164, 170, 170, 170, 170, 175, 176, 176, 189, 193, 193, 205, 212, 212, 212, 218, 218, 229, 230, 230, 231, 287, 314, 314, 322, 323, 323], "L": [38, 40, 69, 73, 84, 90, 102, 104, 128, 129, 143, 154, 182, 183, 186, 192, 196, 197, 203, 205, 207, 207, 212, 215, 216, 218, 220, 220, 221, 223, 288, 304, 309, 316, 328, 336], "M": [49, 54, 68, 71, 78, 81, 108, 112, 128, 128, 145, 158, 178, 184, 187, 188, 195, 198, 202, 204, 205, 207, 210, 213, 214, 214, 220, 221, 223, 225, 286, 302, 309, 315, 328, 336]}, "dispersion_cm-1": {"(ζ, 0, 0)": {"ζ = 0": [0, 0, 0, 94, 99, 99, 112, 114, 114, 165, 167, 167, 167, 167, 174, 176, 176, 191, 191, 191, 206, 206, 212, 220, 220, 220, 223, 228, 228, 230, 287, 314, 314, 319, 323, 323], "ζ = 1/4*": [21, 33, 58, 82, 89, 89, 101, 118, 119, 151, 156, 164, 174, 175, 180, 181, 185, 193, 195, 198, 206, 208, 216, 217, 218, 218, 221, 224, 225, 226, 287, 305, 311, 318, 326, 331], "ζ = 1/2": [49, 54, 68, 71, 78, 81, 108, 112, 128, 128, 145, 158, 178, 184, 187, 188, 195, 198, 202, 204, 205, 207, 210, 213, 214, 214, 220, 221, 223, 225, 286, 302, 309, 315, 328, 336]}, "(ζ, ζ, 0)": {"ζ = 0": [0, 0, 0, 94, 99, 99, 112, 114, 114, 165, 167, 167, 167, 167, 174, 176, 176, 191, 191, 191, 206, 206, 212, 220, 220, 220, 223, 228, 228, 230, 287, 314, 314, 319, 323, 323], "ζ = 1/3*": [48, 51, 51, 87, 87, 87, 98, 120, 120, 126, 147, 147, 183, 183, 191, 191, 194, 201, 201, 202, 209, 209, 210, 211, 214, 217, 217, 220, 220, 226, 293, 293, 304, 325, 325, 336], "ζ = 1/2": [49, 54, 68, 71, 78, 81, 108, 112, 128, 128, 145, 158, 178, 184, 187, 188, 195, 198, 202, 204, 205, 207, 210, 213, 214, 214, 220, 221, 223, 225, 286, 302, 309, 315, 328, 336]}, "(0, 0, ζ)": {"ζ = 0": [0, 0, 0, 94, 99, 99, 112, 114, 114, 165, 167, 167, 167, 167, 174, 176, 176, 191, 191, 191, 206, 206, 212, 220, 220, 220, 223, 228, 228, 230, 287, 314, 314, 319, 323, 323], "ζ = 1/4*": [21, 21, 23, 93, 95, 95, 108, 112, 112, 164, 167, 167, 170, 170, 174, 175, 175, 190, 191, 191, 210, 210, 211, 215, 223, 223, 225, 225, 226, 230, 287, 314, 314, 320, 323, 323], "ζ = 1/2": [30, 30, 33, 91, 91, 91, 102, 109, 109, 164, 170, 170, 170, 170, 175, 176, 176, 189, 193, 193, 205, 212, 212, 212, 218, 218, 229, 230, 230, 231, 287, 314, 314, 322, 323, 323]}}, "density_of_states": {"bin_width_cm-1": 20, "percent_of_modes": [0, 3, 3, 5, 7, 5, 4, 4, 7, 14, 21, 10, 0, 0, 3, 7, 6]}, "mean_frequency_cm-1": 187, "mean_frequency_by_element_cm-1": {"Pt": 146, "Se": 178, "S": 295}, "debye_temperature_of_the_mean_frequency_K": 359, "widest_gap_cm-1": 55, "branch_groups": [{"branches": 30, "range_cm-1": [0, 231], "kinetic_energy_percent": {"Se": 60, "Pt": 39}}, {"branches": 6, "range_cm-1": [286, 336], "kinetic_energy_percent": {"S": 91}}], "zero_point_energy_meV_per_atom": 34.8, "vibrational_free_energy_meV_per_atom": {"50 K": 34, "100 K": 31, "200 K": 13, "298 K": -15, "600 K": -142, "1000 K": -371}, "vibrational_entropy_J_per_K_mol_atoms": {"50 K": 3.3, "100 K": 10.2, "200 K": 22.7, "298 K": 31.6, "600 K": 48.3, "1000 K": 60.9}, "isochoric_heat_capacity_J_per_K_mol_atoms": {"50 K": 5.9, "100 K": 14.3, "200 K": 21.1, "298 K": 23.1, "600 K": 24.5, "1000 K": 24.8}, "isochoric_specific_heat_at_298_K_J_per_g_K": 0.21, "mean_on_site_force_constant_N_per_m": {"Pt": 301, "Se": 160, "S": 172}, "rms_displacement_along_one_axis_at_298_K_Å": {"Pt": 0.083, "Se": 0.091, "S": 0.092}, "rms_displacement_along_one_axis_at_0_K_Å": {"Pt": 0.029, "Se": 0.039, "S": 0.046}, "rms_displacement_by_axis_at_298_K_Å": {"Pt": {"c": 0.111, "perpendicular to c": 0.065}, "Se": {"c": 0.11, "perpendicular to c": 0.08}, "S": {"c": 0.113, "perpendicular to c": 0.08}}}, "structure": {"cell": {"a": 7.353, "c": 5.3}, "sites": [["Pt", "1a", 0, 0, 0], ["Pt", "3e", 0.5, 0, 0], ["Se", "6i", 0.166, 0.834, 0.2529], ["S", "2d", "1/3", "2/3", 0.7886]], "relaxed_in": "r²SCAN+rVV10", "starting_structure": "a calculated one from the Alexandria database"}, "ground_state": {"method": "r²SCAN+rVV10", "program": "dft", "energy_above_hull_meV_per_atom": 4, "magnetic_order": "none"}, "notes_on_the_results": {"notes": ["With so small a gap the electrons are smeared by 0.15 eV, as a metal's are, which can put some of them across it.", "The zone's boundary is listed only where a wave doubles the cell. The softest mode there has 63% of its kinetic energy on Pt and 32% on Se, and moves the atoms mostly perpendicular to c.", "The displacements are rough, since they rest on long waves that slide layers, chains or molecules past one another.", "It's calculated as a metal, without LO–TO splitting, so if the real crystal has a gap, the top of each band of modes may be too low.", "The remaining notes are on the crystal's structure and ground state.", "In r²SCAN+rVV10, a gap as narrow as this crystal's is often half the real one, or less."]}, "run_times": {"this_property": ["r²SCAN+rVV10 single point (12 atoms, 288 k-points): 32 s on 4 vCPUs (AMD EPYC).", "r²SCAN+rVV10 single point, 40 runs: from 24 s (12 atoms, 288 k-points) to 79 s (24 atoms, 144 k-points) on 16 vCPUs (AMD EPYC), summing to 35 min.", "phonopy, phonon spectrum and thermal properties from given force constants (12 atoms): 2 s on 4 vCPUs (AMD EPYC).", "phonopy, phonon density of states from given force constants (12 atoms): 2 s on 4 vCPUs (AMD EPYC).", "phonopy, phonon dispersion from given force constants (12 atoms): 2 s on 4 vCPUs (AMD EPYC).", "Together these used 9.3 vCPU-hours."]}}